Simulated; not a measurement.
{"formula": "Rb2CaVF6", "space_group": "Fm-3m", "property": "magnetic ordering temperature, exchange couplings and magnons", "method": {"name": "r²SCAN+U (U = 1 eV on V) fit to collinear orders' energies, with a classical Monte Carlo", "program": "The DFT code and UppASD 6.0.2", "known_error": "On oxides and fluorides with a U it was mostly too low, and came within a quarter of the measured ordering temperature for 7 of 9 in our first test but only 1 of 11 in a second, where it gave 0.1 to 2 times the measured one, and it was far too high for a ferromagnetic iodide."}, "notes": ["These values belong to the calculated collinear order, which may well not be the real one, and another order would have others.", "The couplings are from the energies of collinear orders, with the relaxed crystal held. 10 runs were made, in cells of up to 40 atoms. The k-meshes have 16 to 36 points.", "The model leaves out anisotropy, which can hold a collinear order against a small gain.", "The Curie–Weiss temperature is much rougher than an ordering temperature, and can have the wrong sign where couplings compete.", "A coupling's neighbours are the number of such pairs that an atom of its first site has, on average.", "With the same couplings, quantum spins S would have mean-field and Curie–Weiss temperatures (S + 1)/S times as large as these classical ones.", "With a U the couplings and magnons may still be too strong. Classical spins order too low, which can hide that in the temperature.", "The remaining notes are on the crystal's structure and ground state.", "In our tests on five chlorides and bromides, the gap in r²SCAN with a U was up to 1.5 eV too narrow. We have tested no fluoride, whose gap may be several eV too narrow.", "r²SCAN+U can choose the wrong magnetic order, or give one to a crystal that really has none."], "caution": "Some of these results are doubtful; see the notes after them.", "structure": {"cell": {"a": 8.62}, "sites": [["Rb", "8c", 0.25, 0.25, 0.25], ["Ca", "4a", 0, 0, 0], ["V", "4b", 0.5, 0.5, 0.5], ["F", "24e", 0.2581, 0, 0]], "relaxed_in": "r²SCAN+U (U = 1 eV on V)", "starting_structure": "a calculated one from the Alexandria database"}, "values": {"neel_temperature_K": null, "mean_field_temperature_K": null, "curie_weiss_temperature_K": -2.1, "model_keeps_the_order": false, "magnon_bandwidth_meV": null, "mean_spins_with_what_they_induce_μB": {"V": 3.0}, "chief_couplings": [{"pair": "V–V", "distance_Å": 6.1, "neighbours": 12, "spins": "67% opposed", "J_meV": -0.04}, {"pair": "V–V", "distance_Å": 8.62, "neighbours": 6, "spins": "parallel", "J_meV": -0.01}]}, "ground_state": {"method": "r²SCAN+U", "program": "dft", "energy_above_hull_meV_per_atom": 0, "magnetic_order": "antiferromagnetic", "kind_of_order_is_decided_in_this_method": false}, "notes_on_the_results": {"notes": ["They are fitted to E = −Σ J e·e over pairs of unit vectors, so a positive J favours parallel spins. There are 2 couplings, out to 8.6 Å, which take in those of longer bonds. The fit misses the energies by 0.00 meV per spin, where those energies span 0.35 meV per spin.", "All of one atom's couplings add up to: V +0.14 meV. In such a sum each counts as positive where it favours this order. In the model, parallel spins lie 0.34 meV per spin above this order, with the structure held.", "Cooled in UppASD, the model ends in another collinear order, 0.01 meV per spin below this order. That gain is 13.3% of the cooled state's energy. In that state the V–V pairs at 6.10 Å that are opposed in this order have a mean cosine of −0.50, and the V–V pairs at 6.10 Å that are parallel in this order have a mean cosine of 0.00.", "In a classical Monte Carlo (UppASD) the cooled state orders at 0.23 K, against 0.62 K in mean field. Since that state isn't the collinear order that was calculated, neither of its temperatures is given as a value.", "The remaining notes are on the crystal's structure and ground state.", "The magnetic order is undecided, since the lowest states are too close to rank with confidence.", "The gap depends on the order: in r²SCAN+U and on the same k-points, another state, with a net moment of 3.0 μB per formula unit, has a gap that is 0.09 eV narrower."]}, "run_times": {"this_property": ["r²SCAN+U single point, 6 runs (spin-polarised): from 23 s (20 atoms, 32 k-points) to 53 s (40 atoms, 16 k-points) on 4 vCPUs (Intel Xeon), summing to 3.3 min.", "r²SCAN+U single point, 4 runs (40 atoms, 16 k-points, spin-polarised): 13 to 22 s each on 16 vCPUs (Intel Xeon), summing to 75 s.", "UppASD, classical Heisenberg Monte Carlo temperature scan with the model's ground state (2 spins and 18 couplings per cell, supercells of some thousands of spins): 18 s on 16 vCPUs (AMD EPYC).", "Together these used 38 vCPU-minutes."]}}